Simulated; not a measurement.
{"series": "Dopants on 2% of the Mo sites of 2H-MoSe₂ (3.2×10²⁰ cm⁻³)", "what_changes": "the dopant", "about": "These values are gathered from the members' own records, and the series may have further members that aren't given here. A pair of members is compared in the methods that have both. The methods disagree on it if two put it in opposite orders, each by more than any stated margin, and it's otherwise too close to tell if one is within that margin. Signs are counted likewise. A percentage is null where the mean size is within the margin. Agreement between methods doesn't show that they're right.", "quantities": [{"quantity": "free electrons for each dopant, with holes negative", "methods_and_checks": ["Plane-wave PAW calculations in VASP 6.6.1 (our patched build) of ordered supercells with the undoped lattice, on r²SCAN's structures (with rVV10 in a layered host), with no spin–orbit coupling. Our own script unfolds their bands onto the host's."], "members": [{"member": "V", "r²SCAN": -1.0, "TASK": -1.0, "LAK": -1.0}, {"member": "Nb", "r²SCAN": -1.0, "TASK": -1.0, "LAK": -1.0}, {"member": "Ta", "r²SCAN": -1.0, "TASK": -1.0, "LAK": -1.0}, {"member": "Re", "note": "In TASK it has a moment. In TASK its carriers are neither clearly free nor clearly bound. In TASK a band edge isn't well defined.", "r²SCAN": 1.0, "LAK": 1.0}], "agreement": {"margin": 0.15, "all methods": {"on_each_member's_sign": {"agree": 4, "disagree": 0}, "on_each_pair's_order": {"agree": 3, "disagree": 0, "too_close_to_tell": 3}}, "LAK against r²SCAN": {"on_each_member's_sign": {"agree": 4, "disagree": 0}, "on_each_pair's_order": {"agree": 3, "disagree": 0, "too_close_to_tell": 3}, "mean_difference": 0.0, "mean_absolute_difference_as_percent_of_the_mean_size": 0.0, "mean_absolute_difference_in_changes_between_members_as_percent_of_their_mean_size": 0.0}, "TASK against r²SCAN": {"on_each_member's_sign": {"agree": 3, "disagree": 0}, "on_each_pair's_order": {"agree": 0, "disagree": 0, "too_close_to_tell": 3}, "mean_difference": 0.0, "mean_absolute_difference_as_percent_of_the_mean_size": 0.0, "mean_absolute_difference_in_changes_between_members_as_percent_of_their_mean_size": null}}}, {"quantity": "the change in the gap between the host's band edges, at the undoped lattice, in eV", "methods_and_checks": ["Plane-wave PAW calculations in VASP 6.6.1 (our patched build) of ordered supercells with the undoped lattice, on r²SCAN's structures (with rVV10 in a layered host), with no spin–orbit coupling. Our own script unfolds their bands onto the host's. None of these functionals has the carriers' dynamical screening, which narrows a real doped crystal's gap, and only the hybrid has part of their exchange. The gap's narrowing by carriers missed our check: for Si in β-Ga₂O₃ and Zn in GaAs, HSE06 gave only about 12% of that inferred from measurements, and the meta-GGAs about 5%. For 11 isovalent dopants in tetrahedral hosts and In₂O₃, HSE06's change of gap, with the lattice free, always had the measured sign, and a median error of 0.02 eV, or 18% (15 to 34% in the meta-GGAs). It missed our check on the differences between one host's dopants. The array's shape matters. For 147 dopants in two shapes of cell, scaled to one concentration, r²SCAN's change of gap differed by a median of 0.012 eV (28% of it), and for one in ten by over 0.04 eV, or more than its own size. The edges are the host's own, at Γ and at 0.54 of the way from Γ to K, and each is the mean of any states that the dopant splits, at one k-point of the cell. Its own states, a split-off one or another valley may lie further into the gap."], "members": [{"member": "V", "r²SCAN": -0.026, "TASK": -0.035, "LAK": -0.03}, {"member": "Nb", "r²SCAN": -0.02, "TASK": -0.027, "LAK": -0.023}, {"member": "Ta", "r²SCAN": -0.02, "TASK": -0.028, "LAK": -0.023}, {"member": "Re", "note": "In TASK it has a moment. In TASK its carriers are neither clearly free nor clearly bound. In TASK a band edge isn't well defined.", "r²SCAN": -0.013, "LAK": -0.01}], "agreement": {"margin": 0.01, "all methods": {"on_each_member's_sign": {"agree": 3, "disagree": 0, "too_close_to_tell": 1}, "on_each_pair's_order": {"agree": 1, "disagree": 0, "too_close_to_tell": 5}}, "LAK against r²SCAN": {"on_each_member's_sign": {"agree": 3, "disagree": 0, "too_close_to_tell": 1}, "on_each_pair's_order": {"agree": 1, "disagree": 0, "too_close_to_tell": 5}, "mean_difference": -0.00175, "mean_absolute_difference_as_percent_of_the_mean_size": 16.5, "mean_absolute_difference_in_changes_between_members_as_percent_of_their_mean_size": null}, "TASK against r²SCAN": {"on_each_member's_sign": {"agree": 3, "disagree": 0}, "on_each_pair's_order": {"agree": 0, "disagree": 0, "too_close_to_tell": 3}, "mean_difference": -0.008, "mean_absolute_difference_as_percent_of_the_mean_size": 36.4, "mean_absolute_difference_in_changes_between_members_as_percent_of_their_mean_size": null}}}, {"quantity": "the change in the gap once the lattice is free, in eV", "methods_and_checks": ["Plane-wave PAW calculations in VASP 6.6.1 (our patched build) of ordered supercells with the undoped lattice, on r²SCAN's structures (with rVV10 in a layered host), with no spin–orbit coupling. Our own script unfolds their bands onto the host's. None of these functionals has the carriers' dynamical screening, which narrows a real doped crystal's gap, and only the hybrid has part of their exchange. The gap's narrowing by carriers missed our check: for Si in β-Ga₂O₃ and Zn in GaAs, HSE06 gave only about 12% of that inferred from measurements, and the meta-GGAs about 5%. For 11 isovalent dopants in tetrahedral hosts and In₂O₃, HSE06's change of gap, with the lattice free, always had the measured sign, and a median error of 0.02 eV, or 18% (15 to 34% in the meta-GGAs). It missed our check on the differences between one host's dopants. The array's shape matters. For 147 dopants in two shapes of cell, scaled to one concentration, r²SCAN's change of gap differed by a median of 0.012 eV (28% of it), and for one in ten by over 0.04 eV, or more than its own size. The edges are the host's own, at Γ and at 0.54 of the way from Γ to K, and each is the mean of any states that the dopant splits, at one k-point of the cell. Its own states, a split-off one or another valley may lie further into the gap. To that is added the undoped host's change of gap, in r²SCAN+rVV10, under the strain that would free the doped cell."], "members": [{"member": "V", "r²SCAN": -0.049, "TASK": -0.058, "LAK": -0.053}, {"member": "Nb", "r²SCAN": -0.043, "TASK": -0.051, "LAK": -0.047}, {"member": "Ta", "r²SCAN": -0.043, "TASK": -0.051, "LAK": -0.046}], "agreement": {"margin": 0.01, "all methods": {"on_each_member's_sign": {"agree": 3, "disagree": 0}, "on_each_pair's_order": {"agree": 0, "disagree": 0, "too_close_to_tell": 3}}, "TASK against r²SCAN": {"on_each_member's_sign": {"agree": 3, "disagree": 0}, "on_each_pair's_order": {"agree": 0, "disagree": 0, "too_close_to_tell": 3}, "mean_difference": -0.00833, "mean_absolute_difference_as_percent_of_the_mean_size": 18.5, "mean_absolute_difference_in_changes_between_members_as_percent_of_their_mean_size": null}, "LAK against r²SCAN": {"on_each_member's_sign": {"agree": 3, "disagree": 0}, "on_each_pair's_order": {"agree": 0, "disagree": 0, "too_close_to_tell": 3}, "mean_difference": -0.00367, "mean_absolute_difference_as_percent_of_the_mean_size": 8.1, "mean_absolute_difference_in_changes_between_members_as_percent_of_their_mean_size": null}}}, {"quantity": "the Fermi level's depth into the valence band, in eV", "methods_and_checks": ["Plane-wave PAW calculations in VASP 6.6.1 (our patched build) of ordered supercells with the undoped lattice, on r²SCAN's structures (with rVV10 in a layered host), with no spin–orbit coupling. Our own script unfolds their bands onto the host's. The rise of the absorption edge, or of the Fermi level over the valence edge, missed our check: for 10 donors in oxides and GaN, HSE06's was always above the measured one, by a median of 0.24 eV, or 82%, and the meta-GGAs' by 0.23 to 0.29 eV. It had the right order in 39 of the 41 pairs of one lab's samples that differ by over 0.05 eV. Between two shapes of cell, for 120 donors and acceptors in r²SCAN, the dopant's effect on the Fermi level differed by a median of 0.006 eV (2% of its depth), and for one in ten by over 0.04 eV (9%). Its effect on the mass differed by under 4% of the mass for nine in ten. "], "members": [{"member": "V", "r²SCAN": 0.154, "TASK": 0.158, "LAK": 0.155}, {"member": "Nb", "r²SCAN": 0.161, "TASK": 0.168, "LAK": 0.163}, {"member": "Ta", "r²SCAN": 0.16, "TASK": 0.165, "LAK": 0.161}], "agreement": {"margin": 0.03, "all methods": {"on_each_member's_sign": {"agree": 3, "disagree": 0}, "on_each_pair's_order": {"agree": 0, "disagree": 0, "too_close_to_tell": 3}}, "TASK against r²SCAN": {"on_each_member's_sign": {"agree": 3, "disagree": 0}, "on_each_pair's_order": {"agree": 0, "disagree": 0, "too_close_to_tell": 3}, "mean_difference": 0.00533, "mean_absolute_difference_as_percent_of_the_mean_size": 3.4, "mean_absolute_difference_in_changes_between_members_as_percent_of_their_mean_size": null}, "LAK against r²SCAN": {"on_each_member's_sign": {"agree": 3, "disagree": 0}, "on_each_pair's_order": {"agree": 0, "disagree": 0, "too_close_to_tell": 3}, "mean_difference": 0.00133, "mean_absolute_difference_as_percent_of_the_mean_size": 0.8, "mean_absolute_difference_in_changes_between_members_as_percent_of_their_mean_size": null}}}, {"quantity": "the holes' optical mass, in free electron masses", "methods_and_checks": ["Plane-wave PAW calculations in VASP 6.6.1 (our patched build) of ordered supercells with the undoped lattice, on r²SCAN's structures (with rVV10 in a layered host), with no spin–orbit coupling. Our own script unfolds their bands onto the host's. The masses missed our check against measured plasma energies: for 10 pairs of host and dopant, HSE06's median error was 32%, and the meta-GGAs' 19 to 34%. In HSE06, Mo in In₂O₃ got no mass, and counts as a miss. P in Ge was within 1%, Sn in In₂O₃ about 10% too light, C in GaAs 45% too heavy, and Nb in SrTiO₃ 65% too light. Two labs' masses for Al in ZnO themselves differ by a factor of 1.8. Between two shapes of cell, for 120 donors and acceptors in r²SCAN, the dopant's effect on the Fermi level differed by a median of 0.006 eV (2% of its depth), and for one in ten by over 0.04 eV (9%). Its effect on the mass differed by under 4% of the mass for nine in ten."], "members": [{"member": "V", "r²SCAN": 0.994, "TASK": 0.949, "LAK": 0.985}, {"member": "Nb", "r²SCAN": 0.974, "TASK": 0.924, "LAK": 0.963}, {"member": "Ta", "r²SCAN": 0.984, "TASK": 0.936, "LAK": 0.974}], "agreement": {"margin": 0.08, "all methods": {"on_each_member's_sign": {"agree": 3, "disagree": 0}, "on_each_pair's_order": {"agree": 0, "disagree": 0, "too_close_to_tell": 3}}, "TASK against r²SCAN": {"on_each_member's_sign": {"agree": 3, "disagree": 0}, "on_each_pair's_order": {"agree": 0, "disagree": 0, "too_close_to_tell": 3}, "mean_difference": -0.0477, "mean_absolute_difference_as_percent_of_the_mean_size": 4.8, "mean_absolute_difference_in_changes_between_members_as_percent_of_their_mean_size": null}, "LAK against r²SCAN": {"on_each_member's_sign": {"agree": 3, "disagree": 0}, "on_each_pair's_order": {"agree": 0, "disagree": 0, "too_close_to_tell": 3}, "mean_difference": -0.01, "mean_absolute_difference_as_percent_of_the_mean_size": 1.0, "mean_absolute_difference_in_changes_between_members_as_percent_of_their_mean_size": null}}}, {"quantity": "the holes' optical mass over that of the undoped host's rigid bands with as many, less one, in %", "methods_and_checks": ["Plane-wave PAW calculations in VASP 6.6.1 (our patched build) of ordered supercells with the undoped lattice, on r²SCAN's structures (with rVV10 in a layered host), with no spin–orbit coupling. Our own script unfolds their bands onto the host's. Between two shapes of cell, for 120 donors and acceptors in r²SCAN, the dopant's effect on the Fermi level differed by a median of 0.006 eV (2% of its depth), and for one in ten by over 0.04 eV (9%). Its effect on the mass differed by under 4% of the mass for nine in ten."], "members": [{"member": "V", "r²SCAN": 5.0, "TASK": 6.0, "LAK": 5.0}, {"member": "Nb", "r²SCAN": 3.0, "TASK": 3.0, "LAK": 3.0}, {"member": "Ta", "r²SCAN": 4.0, "TASK": 4.0, "LAK": 4.0}], "agreement": {"margin": 8.0, "all methods": {"on_each_member's_sign": {"agree": 0, "disagree": 0, "too_close_to_tell": 3}, "on_each_pair's_order": {"agree": 0, "disagree": 0, "too_close_to_tell": 3}}, "TASK against r²SCAN": {"on_each_member's_sign": {"agree": 0, "disagree": 0, "too_close_to_tell": 3}, "on_each_pair's_order": {"agree": 0, "disagree": 0, "too_close_to_tell": 3}, "mean_difference": 0.333, "mean_absolute_difference_as_percent_of_the_mean_size": null, "mean_absolute_difference_in_changes_between_members_as_percent_of_their_mean_size": null}, "LAK against r²SCAN": {"on_each_member's_sign": {"agree": 0, "disagree": 0, "too_close_to_tell": 3}, "on_each_pair's_order": {"agree": 0, "disagree": 0, "too_close_to_tell": 3}, "mean_difference": 0.0, "mean_absolute_difference_as_percent_of_the_mean_size": null, "mean_absolute_difference_in_changes_between_members_as_percent_of_their_mean_size": null}}}, {"quantity": "the lattice's mean linear strain over the dopants' density, in Å³", "methods_and_checks": ["r²SCAN+rVV10 in VASP 6.6.1 (our patched build): the stress of an ordered supercell, relaxed at the undoped lattice, over the host's stiffness. Against measured lattices, for 17 dopants in Si, Ge, diamond, GaAs, GaSb and two oxides, the median error in the strain over the dopants' density was 0.25 Å³, or 9%, with every sign right, which passed our check. In those oxides, Nb's in SrTiO₃ was 1% too large, and Sn's in In₂O₃ 37% too small. It has no layered host."], "members": [{"member": "V", "r²SCAN+rVV10": -2.71}, {"member": "Nb", "r²SCAN+rVV10": -0.76}, {"member": "Ta", "r²SCAN+rVV10": -0.78}]}, {"quantity": "the strain across c over the dopants' density, in Å³", "methods_and_checks": ["r²SCAN+rVV10 in VASP 6.6.1 (our patched build): the stress of an ordered supercell, relaxed at the undoped lattice, over the host's stiffness. Against measured lattices, for 17 dopants in Si, Ge, diamond, GaAs, GaSb and two oxides, the median error in the strain over the dopants' density was 0.25 Å³, or 9%, with every sign right, which passed our check. In those oxides, Nb's in SrTiO₃ was 1% too large, and Sn's in In₂O₃ 37% too small. It has no layered host."], "members": [{"member": "V", "r²SCAN+rVV10": 2.58}, {"member": "Nb", "r²SCAN+rVV10": 5.19}, {"member": "Ta", "r²SCAN+rVV10": 5.12}]}, {"quantity": "the strain along c over the dopants' density, in Å³", "methods_and_checks": ["r²SCAN+rVV10 in VASP 6.6.1 (our patched build): the stress of an ordered supercell, relaxed at the undoped lattice, over the host's stiffness. Against measured lattices, for 17 dopants in Si, Ge, diamond, GaAs, GaSb and two oxides, the median error in the strain over the dopants' density was 0.25 Å³, or 9%, with every sign right, which passed our check. In those oxides, Nb's in SrTiO₃ was 1% too large, and Sn's in In₂O₃ 37% too small. It has no layered host."], "members": [{"member": "V", "r²SCAN+rVV10": -13.29}, {"member": "Nb", "r²SCAN+rVV10": -12.65}, {"member": "Ta", "r²SCAN+rVV10": -12.59}]}, {"quantity": "the scattering potential for holes, in eV Å³", "methods_and_checks": ["Plane-wave PAW calculations in VASP 6.6.1 (our patched build) of ordered supercells with the undoped lattice, on r²SCAN's structures (with rVV10 in a layered host), with no spin–orbit coupling. Our own script unfolds their bands onto the host's. The array folds host states near the valence edge onto each other, and the dopant's self-consistent potential mixes them. The scattering potential is the root-mean-square matrix element between those that first become nearly level, about 0.25 eV from the edge and 0.44 Å⁻¹ apart, times the cell's volume. Where a second band is nearly level at the same wavevector, the mean includes the element with it too, which may be zero by symmetry. In the Born approximation the rate of scattering between them goes as its square. It isn't a mobility, and says nothing of scattering between other states. It's left out where the dopant mixes them strongly with further levels. It hasn't been checked against measurements."], "members": [{"member": "V", "r²SCAN": 130.0, "TASK": 150.0, "LAK": 130.0}, {"member": "Nb", "r²SCAN": 110.0, "TASK": 130.0, "LAK": 110.0}, {"member": "Ta", "r²SCAN": 120.0, "TASK": 130.0, "LAK": 120.0}], "agreement": {"margin": 10.0, "all methods": {"on_each_member's_sign": {"agree": 3, "disagree": 0}, "on_each_pair's_order": {"agree": 1, "disagree": 0, "too_close_to_tell": 2}}, "TASK against r²SCAN": {"on_each_member's_sign": {"agree": 3, "disagree": 0}, "on_each_pair's_order": {"agree": 1, "disagree": 0, "too_close_to_tell": 2}, "mean_difference": 16.7, "mean_absolute_difference_as_percent_of_the_mean_size": 13.9, "mean_absolute_difference_in_changes_between_members_as_percent_of_their_mean_size": 50.0}, "LAK against r²SCAN": {"on_each_member's_sign": {"agree": 3, "disagree": 0}, "on_each_pair's_order": {"agree": 1, "disagree": 0, "too_close_to_tell": 2}, "mean_difference": 0.0, "mean_absolute_difference_as_percent_of_the_mean_size": 0.0, "mean_absolute_difference_in_changes_between_members_as_percent_of_their_mean_size": 0.0}}}]}